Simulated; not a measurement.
{"fragment": "H", "formula": "H", "face": "Cu(111)", "about": "Part of a network of reactions for the thermal atomic layer deposition of Cu on itself. The slab was cut from the crystal at rev-vdW-DF2's lattice (a = 3.608 Å), and is 6.2 Å thick, with its lowest 50% of atoms held. In rev-vdW-DF2's tests of this slab with Cl, CO and an adatom, a finer k-mesh than the energies' moved an energy of adsorption by up to 0.02 eV (1.4%), a wider cell (where the site was the same) by 0.03 eV (2.2%), and more held layers by 0.04 eV (3.0%), where the percentages are of those energies' mean size.", "method": "Plane-wave PAW DFT. rev-vdW-DF2 made the structures and vibrations, from starts that learned potentials proposed, and r²SCAN+rVV10, optB88-vdW and RPBE are single points on those structures. optB88-vdW is close kin to rev-vdW-DF2, so their agreement shows little, and RPBE has no dispersion, so it binds large fragments too weakly. A star marks what is adsorbed. Each fragment is alone in its cell on a clean face, where a film that grows is crowded and rough. Energies are electronic, with no zero-point energy unless they say so. The slab is Cu64, with its lowest 32 atoms held, in a cell of 0.90 nm² by 20 Å, with a dipole correction. Its k-mesh is 2×2 shifted for structures and 4×4 shifted for energies, which are extrapolated from a Gaussian smearing of 0.2 eV. Each energy had a search for lower electronic states. rev-vdW-DF2's also tested for a magnet, and the other methods have spin only where it found one. Free molecules and solids were relaxed in rev-vdW-DF2 too, in cells and meshes of their own, and each method has one cutoff for them and the slab. Atoms count as bonded within 1.22 times the sum of their covalent radii plus 0.1 Å, and hollows of different stacking aren't told apart. Wavenumbers are with the slab held still, so by the reduced mass the stretch of a bond to one of its atoms is too low, by up to about half where that atom is much the lighter.", "search": "The learned potential PET-MAD relaxed 32 starts, which were made by docking it at random sites. Another learned potential relaxed 48 more starts. DFT relaxed 3 of the proposed structures.", "known_errors": ["Against 9 binding energies of H, O and small molecules on Ru, Rh and Ir, derived from measurements, the mean absolute error was 0.33 eV (29% of the mean size) in rev-vdW-DF2, 0.49 (43%) in r²SCAN+rVV10, 0.33 (29%) in optB88-vdW and 0.29 (25%) in RPBE. In rev-vdW-DF2, all of them were too strong. RPBE's error is mostly that of NH₃ and two alkanes, which it binds too weakly or not at all. In rev-vdW-DF2, 7 differences between them of over 0.2 eV (0.61 on average) were 25% off, and 100% had the right sign. So rev-vdW-DF2 missed our pass mark (0.2 eV and 25%, with differences under 50% off and 85% right in sign). Trends between faces are barely tested. No measured case had a halogen, a precursor or a large ligand, or was on Mo or a compound.", "A random 75 early fragments were searched again, about three times as hard and from another seed. In rev-vdW-DF2 that found a state over 0.1 eV lower (3% of a mean formation energy) in 6 of them, by at most 0.8 eV. The larger ones among them had had about 50 to 65 starts on PET-MAD, where later ones have 112."], "formation_energy_eV": {"reaction": "0.5 H2(g) → H*", "rev-vdW-DF2": -0.2, "r²SCAN+rVV10": -0.36, "optB88-vdW": -0.16, "RPBE": -0.08, "range": "0.28 eV, 140% of their mean size (0.20 eV without RPBE)", "signs": "agree"}, "in_rev-vdW-DF2": {"bonded": "H to 3 Cu", "bonds_to_the_slab_Å": {"H1–Cu(s)": [1.74, 1.74, 1.74]}, "bader_charge_e": -0.27, "work_function_eV": {"clean": 5.02, "with_it": 5.01}, "d_band_centre_of_the_bonded_atoms_when_clean_eV": -2.44, "largest_move_of_a_slab_atom_Å": 0.05, "wavenumbers_cm-1": "817 835 1028", "structure_Å": "H1 0.00 0.00 0.97; Cu(s) 1.27 0.74 0.05; Cu(s) -0.01 -1.47 0.05; Cu(s) -1.28 0.74 0.05"}, "run_times": ["a search for a fragment's poses with the learned potential PET-MAD (65 atoms): 52 s on 16 vCPUs (Intel Xeon).", "relaxations with a learned potential, and not DFT (65 atoms): 3 s on one shared H100.", "rev-vdW-DF2 relaxation of a slab, 4 runs (64 to 65 atoms): 32 to 61 s each on 16 vCPUs (AMD EPYC).", "rev-vdW-DF2 single point on a slab, with a search for lower electronic states, 3 runs (64 to 65 atoms): 17 to 809 s each on 16 vCPUs (AMD EPYC, Intel Xeon).", "r²SCAN+rVV10 single point on a slab, with a search for lower electronic states, 2 runs (64 to 65 atoms): 172 to 232 s each on 16 vCPUs (AMD EPYC, Intel Xeon).", "optB88-vdW single point on a slab, with a search for lower electronic states, 2 runs (64 to 65 atoms): 35 to 124 s each on 16 vCPUs (AMD EPYC, Intel Xeon).", "RPBE single point on a slab, with a search for lower electronic states, 2 runs (64 to 65 atoms): 31 to 59 s each on 16 vCPUs (AMD EPYC, Intel Xeon).", "rev-vdW-DF2 force constants of an adsorbate by finite differences in the DFT code (65 atoms): 64 s on 16 vCPUs (AMD EPYC)."]}